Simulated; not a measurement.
{"formula": "C6H6AgNO2", "space_group": "P2_1/c", "property": "relaxed structure and formation energy", "method": {"name": "r²SCAN+rVV10", "program": "dft", "known_error": "On molecular and organic crystals with hydrogen in our tests, none with a Hubbard U, it put 14 formation energies 0.1 eV per atom below their measured enthalpies, and made volumes 5% too small, on average. Its competing phases and elements may have used any of our builds. Put on one zero, their energies agreed within 0.13 meV per atom in nine of ten, but about one magnetic run in fifty ended in another state."}, "notes": ["The hull is built from a list of measured and predicted phases of these elements, in the same method. Most of those were relaxed by a learned potential and then loosely by DFT, which in a few left the potential's cell as it was.", "In our tests the cohesive energies of 22 transition metals missed by 0.4 eV per atom on average, and a compound carries its elements' errors in proportion.", "The formation energy leaves out zero-point energy, which matters with so much hydrogen.", "An organic compound can lie far above the hull and still keep, since its bonds change only over high barriers.", "The groups are judged by their atoms' distances, and leave out bonds to metals.", "A label such as C1 counts that element's sites, in the structure's order.", "The formation energy is relative to fcc Ag, graphite, O₂ molecules, N₂ molecules and H₂ molecules.", "Our list of phases has no other structure of this formula, so none was compared.", "r²SCAN+rVV10 puts Cu's and Ag's filled d levels too high, so such a compound's gap is typically 0.6 to 1.1 eV too narrow, and can close."], "caution": "Some of these results are doubtful; see the notes after them.", "structure": {"cell": {"a": 3.662, "b": 13.389, "c": 12.683, "beta": 95.4}, "sites": [["Ag", "4e", 0.0741, 0.124, 0.4298], ["C", "4e", 0.1575, 0.7191, 0.3971], ["C", "4e", 0.2027, 0.6109, 0.3715], ["C", "4e", 0.2281, 0.606, 0.8578], ["C", "4e", 0.2718, 0.7052, 0.8271], ["C", "4e", 0.4217, 0.7225, 0.7275], ["C", "4e", 0.4842, 0.1325, 0.8356], ["O", "4e", -0.0153, 0.2392, 0.0194], ["O", "4e", 0.466, 0.6919, 0.1921], ["N", "4e", 0.1898, 0.523, 0.8815], ["H", "4e", 0.0447, 0.5919, 0.2968], ["H", "4e", 0.1123, 0.5663, 0.4361], ["H", "4e", 0.2625, 0.596, 0.6321], ["H", "4e", 0.3322, 0.1557, 0.9012], ["H", "4e", 0.3296, 0.0777, 0.7858], ["H", "4e", 0.487, 0.594, 0.36]], "relaxed_in": "r²SCAN+rVV10", "before_relaxation": {"source": "a measured one from the Crystallography Open Database", "space_group": "P2_1/c", "cell": {"a": 3.788, "b": 13.463, "c": 12.825, "beta": 93.68}, "sites": [["Ag", "4e", 0.1097, 0.1255, 0.4278], ["C", "4e", 0.1264, 0.7174, 0.3959], ["C", "4e", 0.1636, 0.6092, 0.3718], ["C", "4e", 0.2137, 0.6087, 0.8582], ["C", "4e", 0.2495, 0.7086, 0.8262], ["C", "4e", 0.4006, 0.726, 0.728], ["C", "4e", 0.4968, 0.1363, 0.8344], ["O", "4e", 0.0105, 0.2394, 0.0206], ["O", "4e", 0.4414, 0.689, 0.1918], ["N", "4e", 0.1822, 0.5273, 0.8839], ["H", "4e", 0.0305, 0.5939, 0.3057], ["H", "4e", 0.0707, 0.5697, 0.4281], ["H", "4e", 0.2892, 0.6029, 0.6366], ["H", "4e", 0.3541, 0.1576, 0.8914], ["H", "4e", 0.3589, 0.0903, 0.7886], ["H", "4e", 0.4139, 0.5933, 0.3659]]}}, "values": {"formation_energy_eV_per_atom": -0.198, "energy_above_hull_meV_per_atom": 277, "cohesive_energy_eV_per_atom": 4.82, "band_gap_eV": 3.27, "gap_is_direct": false, "least_direct_gap_eV": 3.41, "density_g_per_cm3": 2.49, "volume_Å3_per_atom": 9.67, "magnetic_order": "none", "covalent_groups_of_non_metals_per_formula_unit": {"C6H6NO2": 1}, "dimensions_of_bonding": 3, "is_polar": false, "nearest_neighbours_Å": {"C–H": 1.09, "C–N": 1.16, "C–O": 1.25, "C–C": 1.4, "Ag–N": 2.12}, "neighbours": {"Ag": "2 N at 2.12 and 2.99 Å and 3 O (1 at 2.20 and 2 at 2.56 Å) [distorted AgN₂O₃ square pyramid]", "C1 and C5": "1 O at 1.25 Å and 2 C at 1.43 to 1.50 Å", "C2 and C6": "3 H at 1.09 Å and 1 C at 1.50 Å", "C3": "1 N at 1.16 Å and 1 C at 1.40 Å (N–C–C 179°)", "C4": "3 C (1 at 1.40, 1 at 1.43 and 1 at 1.44 Å)", "O1": "1 C at 1.25 Å and 1 Ag at 2.20 Å (C–O–Ag 135°)", "O2": "1 C at 1.25 Å and 2 Ag at 2.56 Å", "N": "1 C at 1.16 Å and 2 Ag at 2.12 and 2.99 Å", "H1, H2, H3, H4, H5 and H6": "1 C at 1.09 Å"}, "shortest_distances_of_other_pairs_Å": {"Ag–C": 3.02, "Ag–Ag": 3.66}, "lowest_mixture_of_other_formulas": [{"formula": "C", "share_of_atoms": 0.359}, {"formula": "(NH4)2CO3·H2O", "space_group": "Pnma", "share_of_atoms": 0.266, "formation_energy_eV_per_atom": -0.855, "structure_is_from": "OQMD"}, {"formula": "NH3·H2O", "space_group": "Pbca", "share_of_atoms": 0.219, "formation_energy_eV_per_atom": -0.675}, {"formula": "H2O", "space_group": "R-3", "share_of_atoms": 0.094, "formation_energy_eV_per_atom": -1.067, "structure_is_from": "the Materials Project"}, {"formula": "Ag", "share_of_atoms": 0.062}], "energy_above_that_mixture_meV_per_atom": 277}, "measured": ["Measured at 150 K: a = 3.788 Å, b = 13.463 Å, c = 12.825 Å and β = 93.68° (Burrows et al., Dalton Transactions, 2007; COD 7005417). The relaxed volume is 5.2% smaller. In the measured cell, the relaxed fractional coordinates put every atom but H within 0.15 Å of its measured place, and every H within 0.30 Å. A measured place of H is often rough, above all where it was found with X-rays, which hardly see H and put it too near the atom that it is bonded to.", "Measured: volume 10.20 Å³/atom (150 K, diffraction)."], "notes_on_the_results": {"notes": ["DFT reaches this structure both by itself and after a learned potential has taken the relaxation's first steps. No distortion of lower symmetry was looked for, except any that an order of spins or orbitals brings, so the crystal may be unstable against one.", "Its volume ends 5% smaller than in the measured structure from which it began.", "Through its 3 O and 2 N, Ag shares an edge with 1 Ag, and corners with 2 Ag (Ag–O–Ag 91°). That count leaves out C.", "The relaxed crystal is itself among the listed phases, and the Materials Project or the COD lists a sample in its space group.", "No moments survive from a start with parallel spins.", "The band gap is indirect, from the zone-boundary point k = (0.5, 0, 0) to Γ. The least direct gap lies at a point near k = (0.5, 0.17, 0). Here k is in the reciprocal axes of the conventional cell."]}, "run_times": {"relaxation_and_ground_state": ["The learned potential PET-MAD, first guess at the structure, which DFT may not use (64 atoms): 35 s on 4 vCPUs (AMD EPYC).", "r²SCAN+rVV10 single point, 2 runs (64 atoms, spin-polarised): 17 s (12 k-points) and 22 s (20 k-points) on 16 vCPUs (AMD EPYC).", "r²SCAN+rVV10 relaxation, 5 runs (64 atoms): from 12 s (16 k-points, 2 steps) to 29 s (64 k-points, 2 steps) on 16 vCPUs (AMD EPYC), summing to 1.7 min.", "r²SCAN+rVV10 single point with band energies, 3 runs (64 atoms, 16 k-points): from 19 s (bands at 29 k-points) to 31 s (bands at 90 k-points) on 16 vCPUs (AMD EPYC), summing to 70 s.", "Together these used 59 vCPU-minutes."]}}